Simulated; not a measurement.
{"formula": "SrHfAs2", "space_group": "R-3m", "property": "relaxed structure and formation energy", "method": {"name": "r²SCAN", "program": "dft", "known_error": "On compounds other than oxides and halides in our tests, it missed measured formation enthalpies by 0.06 eV per atom and volumes by 1.6% on average. Its competing phases and elements may have used any of our builds. Put on one zero, their energies agreed within 0.13 meV per atom in nine of ten, but about one magnetic run in fifty ended in another state."}, "notes": ["A learned potential took the relaxation's first steps, and DFT finished it. No distortion of lower symmetry was looked for, except any that an order of spins or orbitals brings, so the crystal may be unstable against one.", "The values with spin–orbit coupling rest on a further run, with no atom moved. All the others leave it out.", "The hull is built from a list of measured and predicted phases of these elements, in the same method. Most of those were relaxed by a learned potential and then loosely by DFT, which in a few left the potential's cell as it was.", "In our tests the cohesive energies of 22 transition metals missed by 0.4 eV per atom on average, and a compound carries its elements' errors in proportion.", "The states at the Fermi level are averaged over about 0.1 eV.", "The formation energy is relative to fcc Sr (ferromagnetic in r²SCAN, unlike the real metal; the moments lower that metal by about 8 meV per Sr atom), hcp Hf and black As (not its usual form).", "Our list of phases has no other structure of this formula, so none was compared."], "values": {"formation_energy_eV_per_atom": -1.328, "energy_above_hull_meV_per_atom": 0, "cohesive_energy_eV_per_atom": 4.8, "band_gap_eV": 0.0, "states_at_fermi_level_per_eV_per_atom": 0.1, "unenhanced_sommerfeld_coefficient_mJ_per_K2_per_mol_of_atoms": 0.23, "density_g_per_cm3": 7.01, "volume_Å3_per_atom": 24.63, "magnetic_order": "none", "formation_energy_with_spin_orbit_eV_per_atom": -1.328, "band_gap_with_spin_orbit_eV": 0.0, "states_at_fermi_level_with_spin_orbit_per_eV_per_atom": 0.1, "dimensions_of_bonding": 3, "is_polar": false, "nearest_neighbours_Å": {"Hf–As": 2.75, "Sr–As": 3.09}, "neighbours": {"Sr": "6 As at 3.09 Å [SrAs₆ octahedron, angles 81 to 99°]", "Hf": "6 As at 2.75 Å [HfAs₆ octahedron, angles 86 to 94°]", "As": "3 Hf at 2.75 Å and 3 Sr at 3.09 Å"}, "lowest_mixture_of_other_formulas": [{"formula": "HfAs", "space_group": "P6_3/mmc", "share_of_atoms": 0.5, "formation_energy_eV_per_atom": -1.151, "structure_is_from": "the Materials Project"}, {"formula": "SrAs", "space_group": "P-62m", "share_of_atoms": 0.5, "formation_energy_eV_per_atom": -1.291, "structure_is_from": "the Materials Project"}], "energy_above_that_mixture_meV_per_atom": -107}, "structure": {"cell": {"a": 4.019, "c": 21.134}, "sites": [["Sr", "3a", 0, 0, 0], ["Hf", "3b", 0, 0, 0.5], ["As", "6c", 0, 0, 0.2368]], "relaxed_in": "r²SCAN", "before_relaxation": {"source": "a calculated one from the Alexandria database", "space_group": "R-3m", "cell": {"a": 4.025, "c": 21.214}, "sites": [["Sr", "3a", 0, 0, 0], ["Hf", "3b", 0, 0, 0.5], ["As", "6c", 0, 0, 0.2369]]}}, "notes_on_the_results": {"notes": ["Through its 6 As, Sr shares edges with 6 Sr and 6 Hf, and corners with 6 Hf. Through its 6 As, Hf shares edges with 6 Sr and 6 Hf, and corners with 6 Sr.", "The relaxed crystal is itself among the listed phases, one from Alexandria.", "No moments survive from a start with parallel spins.", "It has no gap, as the valence and conduction bands overlap, by at least 0.62 eV.", "With spin–orbit coupling it has no gap, as the valence and conduction bands overlap by at least 0.76 eV. Without it there is none, as they overlap by at least 0.62 eV. The two overlaps come from different k-points, so a change in them needn't all be the coupling's."]}, "run_times": {"relaxation_and_ground_state": ["The learned potential PET-MAD, first guess at the structure, which DFT may not use (4 atoms): 18 s on 4 vCPUs (AMD EPYC).", "r²SCAN single point, 3 runs (4 atoms): from 4 s (392 k-points, spin-polarised, light settings) to 7 s (392 k-points, light settings) on 4 vCPUs (Intel Xeon 6975P-C), summing to 17 s.", "r²SCAN relaxation (4 atoms, 400 k-points, 4 steps): 6 s on 4 vCPUs (Intel Xeon 6975P-C).", "r²SCAN relaxation (4 atoms, 2,704 k-points, 5 steps): 13 s on 16 vCPUs (AMD EPYC).", "r²SCAN single point with band energies, 2 runs (4 atoms, 500 k-points): 12 s (bands at 8 k-points) and 18 s (bands at 213 k-points) on 4 vCPUs.", "r²SCAN single point with band energies (4 atoms, 500 k-points, bands at 836 k-points): 7 s on 16 vCPUs (AMD EPYC).", "r²SCAN single point with density of states (4 atoms, 1,372 k-points): 9 s on 4 vCPUs (Intel Xeon 6975P-C).", "r²SCAN+SOC single point with density of states (4 atoms, 1,372 k-points): 28 s on 4 vCPUs (Intel Xeon 6975P-C).", "r²SCAN+SOC single point with band energies (4 atoms, 1,372 k-points, bands at 10 k-points): 45 s on 4 vCPUs (Intel Xeon 6975P-C).", "Together these used 16 vCPU-minutes."]}}